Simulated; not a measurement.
{"formula": "Y2MgSe4", "space_group": "Fd-3m", "property": "point defect", "of": {"defect": "Al on Mg's site"}, "method": {"name": "r²SCAN+rVV10 supercell at one k-point, searched from several starting structures in PBEsol, corrected for its size, and set against HSE06's band edges", "program": "VASP 6.6.1, with our DFT code for the band edges and the permittivity, and pydefect 0.10.1 for the correction", "known_error": "Twenty donors' levels were 0.15 eV from measured ones on average, but the seven deeper than 0.1 eV were 0.4 off and the worst 1.4; formation energies were 0.5 eV off for Schottky and Frenkel pairs, nearly all in halides, and a like calculation of neutral oxygen vacancies was 0.8 eV off."}, "notes": ["Charges from +1 to −1 were calculated, in a supercell of 56 atoms whose images lie 11.6 Å apart. There, at one mean-value k-point, away from Γ, VASP relaxed nine defect structures with PBEsol, and then, with r²SCAN+rVV10, the best at each charge that the defect held. A relaxation stops, often at its first step in the second functional, once it is predicted to gain under 4 meV more in the first or 8 meV in the second, and that gain is counted. One that runs out of steps may have up to 50 meV left. The size correction (after Kumagai and Oba) uses a static permittivity of 12.1.", "Only the nearest neighbours are listed, so longer bonds may be left out.", "The remaining notes are on the crystal's structure and ground state.", "The gap in r²SCAN+rVV10 is typically 20 to 30% too narrow, by our tests."], "caution": "Some of these results are doubtful; see the notes after them.", "structure": {"origin_choice": 2, "cell": {"a": 11.588}, "sites": [["Y", "16c", 0, 0, 0], ["Mg", "8b", 0.375, 0.375, 0.375], ["Se", "32e", 0.2459, 0.2459, 0.2459]], "relaxed_in": "r²SCAN+rVV10", "starting_structure": "a calculated one from the Materials Project"}, "values": {"host_band_gap_eV": 2.17, "stable_charges": [1, 0], "transition_levels": [{"charges": "+1/0", "above_valence_band_eV": 2.13, "below_conduction_band_eV": 0.04, "kind": "shallow donor"}], "formation_energy_with_fermi_level_at_valence_band_top_eV": {"+1": -1.41, "0": 0.72}, "formation_energy_with_fermi_level_in_mid_gap_eV": -0.32, "growth_for_these_energies": {"favours_the_defect": "most", "chemical_potentials_from_elements_at_0_K_eV": {"Al": 0.0, "Mg": -1.24}, "in_equilibrium_with": ["the phases into which the crystal would decompose, in its place", "elemental Al", "solid MgSe from the Materials Project", "solid MgAl₂Se₄ (structure by analogy)"]}}, "ground_state": {"method": "r²SCAN+rVV10", "program": "our DFT code", "energy_above_hull_meV_per_atom": 7, "magnetic_order": "none"}, "notes_on_the_results": {"notes": ["Aligned by the mean electrostatic potential, HSE06's valence-band top lies 0.29 eV below r²SCAN+rVV10's, and its conduction-band bottom 0.11 eV above r²SCAN+rVV10's, whose gap is 1.77 eV with the supercell's settings. Unless it is said below, a deep level stays put while those edges move, so its depth changes by that edge's shift.", "The level (+1/0) is shallow: no deeper state of its electron was found by a search that began in PBEsol, and a hydrogen-like model with a calculated band mass of 0.39 free-electron masses binds it by roughly 0.036 eV.", "At a charge of +1, it has 4 Se at 2.44 Å, where Mg had 4 Se at 2.59 Å.", "These energies put the crystal 7 meV per atom above its competing phases of other formulas, which is within the functional's error, so it is taken as level with them, which narrows the chemical potentials' range or fixes them.", "At a charge of −1 the extra electrons spread widely from each of the search's usual starting structures that settled in PBEsol, whose conduction band lies too low. So three distorted starting structures were relaxed again at a k-point where that band lies 0.68 eV higher. None gave a settled structure with those electrons localised in the gap. A DX centre isn't ruled out.", "With the Fermi level at the valence-band top, the formation energy is 3.31 eV at a charge of −1. By these runs that charge is never stable, and in a larger cell the defect may not keep it.", "With the Fermi level less than 1.41 eV above the valence-band top its energy is below zero, so it would form until it had pushed the Fermi level back."]}, "run_times": {"this_property": ["Our DFT code, r²SCAN single point, 2 runs (14 atoms): 11 s (3×3×3 k-mesh) and 12 s (5×5×5 k-mesh) on 4 vCPUs (AMD EPYC).", "Our DFT code, r²SCAN single point with band energies, 3 runs (14 atoms): from 8 s (3×3×3 k-mesh, bands at 2 k-points) to 14 s (3×3×3 k-mesh, bands at 22 k-points) on 4 vCPUs (AMD EPYC), summing to 35 s.", "Our DFT code, HSE06 single point (14 atoms, 3×3×3 k-mesh): 29 s on 16 vCPUs (AMD EPYC).", "Our DFT code, r²SCAN DFPT Γ-point phonons, permittivity and Born charges with their ground state (14 atoms, 4×4×4 k-mesh, further k-points of its own for the field's response): 64 s on 16 vCPUs (AMD EPYC).", "pydefect, finite-size charge corrections, 9 runs: 2 to 3 s each on 4 vCPUs (AMD EPYC), summing to 19 s.", "Its runs, timed or not, include those on the perfect crystal, and any on an element, but not those behind its hull of competing phases."]}}